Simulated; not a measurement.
{"material": "amorphous Tm₀.₇Al₀.₃O₀.₉₁N₀.₃₉ on SiGe₃", "family": "amorphous insulators on silicon, germanium and other cubic channels", "design": {"channel": "SiGe3", "host": "Tm", "guest": "Al", "share": 0.3, "nitrogen": 0.3}, "what": "one cell of amorphous Tm₀.₇Al₀.₃O₀.₉₁N₀.₃₉", "formula": "Al14Tm32N18O42", "method": "Quenched from the melt with the learned potential PET-MAD, which also gave the vibrations, and relaxed with its cell in r²SCAN (our DFT code). The gap with vibrations is from one snapshot, so its difference from the gap at rest is noisy. A gap is at Γ. It passes over one filled level for every 20 anions, and up to as many empty ones that are spread over fewer than ten atoms. The optical permittivity is from r²SCAN in VASP.", "check_against_measurements": {"summary": "This method failed its check, against internal photoemission from one group on 12 channels and photoemission from seven groups on silicon. Between channels, a change in the insulator's conduction edge over the channel's valence edge was 0.68 eV off (root mean square), where 0.5 was allowed and predicting no change gives 0.70. A change of insulator was 0.69 eV off for electrons, against 0.64, and 0.87 for holes, against 0.92. Without silica, both were about twice as far off as predicting no change. Against internal photoemission, the conduction edges of insulators other than silica lay 0.5 eV too low on silicon, on average, and 0.5 eV too high on germanium. Barriers for holes were 0.7 eV too high on average, and Al₂O₃'s and HfO₂'s on silicon 0.9 to 2.3 eV too high. Nine of the alloy channels weren't compared, SiGe among them. The channel's gap, which the barrier for electrons subtracts, is unchecked, as are the density, the permittivity and the bonds.", "properties": {}}, "known_limit": "Where our DFT code holds a lanthanide's 4f shell in the core, it uses pslibrary's PAW files with an added f projector. That projector was set by agreement with VASP, so a repeat in VASP isn't wholly independent.", "caveats": ["The learned potential treated Tm as Lu. DFT has Tm with its 4f shell in the core, so the edges leave out any 4f levels.", "By our own rule, a cell is partly crystallised if its cations' strongest Bragg peak is over half a perfect crystal's. Glassy ones have 0.15 to 0.4 of it, and some lie between.", "The hybrid's gaps of these glasses can miss those of real films by about 2 eV either way. Silica's is 9.9 eV against a measured 8.9 (Afanas'ev and Stesmans, 2000)."], "quench_ps": 14.1, "partly_crystallised": false, "density_g_cm3": 7.639, "optical_permittivity_zz": 4.131, "gap_ev": {"r2scan": 2.709, "hse06": 3.48, "dielectric_dependent_pbe0": 4.142, "dielectric_dependent_pbe0_with_vibrations": 3.937}, "cations": {"Al": {"anions_around": 4.143, "median_bond_angstrom": 1.814}, "Tm": {"anions_around": 5.969, "median_bond_angstrom": 2.267}}, "largest_force_left_ev_angstrom": 0.027, "structure_from_learned_potential": {"lattice_angstrom": [[11.323, 0.0, 0.0], [0.0, 11.323, 0.0], [0.0, 0.0, 11.323]], "sites_fractional": [["O", 0.6066, 0.3993, 0.1448], ["Tm", 0.8435, 0.1828, 0.9069], ["Tm", 0.6751, 0.3061, 0.3089], ["O", 0.8415, 0.2258, 0.3774], ["Al", 0.5885, 0.7558, 0.0867], ["Al", 0.299, 0.6089, 0.674], ["Al", 0.3456, 0.3292, 0.9714], ["Tm", 0.9463, 0.3813, 0.4066], ["Tm", 0.0666, 0.3842, 0.8927], ["Tm", 0.7208, 0.8593, 0.3241], ["O", 0.7506, 0.9711, 0.5], ["O", 0.8836, 0.3658, 0.9176], ["O", 0.8927, 0.944, 0.2957], ["Tm", 0.8671, 0.6406, 0.2465], ["O", 0.1703, 0.9759, 0.769], ["O", 0.5815, 0.8951, 0.0101], ["O", 0.0573, 0.7711, 0.8291], ["Tm", 0.696, 0.5547, 0.4516], ["O", 0.369, 0.1887, 0.3879], ["O", 0.2182, 0.0286, 0.9989], ["O", 0.6743, 0.2823, 0.9588], ["N", 0.0318, 0.1708, 0.8237], ["O", 0.204, 0.3748, 0.7547], ["Tm", 0.2493, 0.8171, 0.8475], ["Tm", 0.0261, 0.7102, 0.0077], ["N", 0.5425, 0.3922, 0.4263], ["O", 0.4454, 0.2477, 0.6353], ["O", 0.5768, 0.6075, 0.01], ["N", 0.6101, 0.7275, 0.7606], ["N", 0.6277, 0.1527, 0.1996], ["N", 0.1258, 0.0012, 0.2534], ["O", 0.3021, 0.7698, 0.3714], ["Tm", 0.5181, 0.5711, 0.825], ["Tm", 0.4306, 0.0395, 0.9821], ["Tm", 0.2203, 0.1313, 0.1503], ["Tm", 0.3462, 0.0176, 0.6783], ["O", 0.0486, 0.7339, 0.2269], ["N", 0.2034, 0.5371, 0.5571], ["O", 0.9691, 0.8781, 0.0656], ["Tm", 0.1612, 0.4164, 0.1903], ["O", 0.2184, 0.1835, 0.6202], ["Tm", 0.7891, 0.934, 0.0513], ["Tm", 0.1474, 0.6396, 0.3741], ["O", 0.7852, 0.4735, 0.3016], ["N", 0.4589, 0.7296, 0.1864], ["O", 0.4014, 0.92, 0.8446], ["O", 0.4233, 0.3635, 0.8385], ["Tm", 0.7342, 0.4713, 0.9921], ["Al", 0.0619, 0.1738, 0.6593], ["O", 0.8982, 0.7896, 0.6624], ["Tm", 0.5006, 0.7632, 0.6094], ["Tm", 0.839, 0.4123, 0.7172], ["Al", 0.1717, 0.0982, 0.8699], ["N", 0.0972, 0.2563, 0.2806], ["O", 0.2737, 0.9797, 0.5049], ["Tm", 0.4894, 0.0683, 0.292], ["Tm", 0.9231, 0.8695, 0.4912], ["O", 0.8537, 0.6237, 0.9638], ["Al", 0.5852, 0.2514, 0.0828], ["N", 0.8023, 0.9237, 0.8587], ["N", 0.0041, 0.5069, 0.736], ["Tm", 0.3966, 0.507, 0.4602], ["Tm", 0.603, 0.9252, 0.8143], ["O", 0.3031, 0.6106, 0.8328], ["N", 0.5231, 0.9527, 0.6396], ["N", 0.9779, 0.0523, 0.5865], ["Tm", 0.4682, 0.535, 0.1658], ["Al", 0.0182, 0.8882, 0.2138], ["O", 0.5656, 0.1046, 0.8657], ["O", 0.7672, 0.229, 0.7151], ["Al", 0.2531, 0.5911, 0.9814], ["O", 0.8738, 0.1125, 0.0762], ["O", 0.3138, 0.1607, 0.8337], ["Tm", 0.2815, 0.8371, 0.1752], ["Al", 0.3193, 0.2762, 0.7258], ["Tm", 0.1934, 0.1284, 0.4312], ["Al", 0.4618, 0.7692, 0.3411], ["Al", 0.1122, 0.431, 0.641], ["Al", 0.5955, 0.9916, 0.5091], ["N", 0.7355, 0.7681, 0.1583], ["O", 0.8132, 0.441, 0.5377], ["N", 0.8035, 0.7123, 0.4084], ["Tm", 0.8108, 0.141, 0.5478], ["Al", 0.2349, 0.8324, 0.5095], ["O", 0.4293, 0.2297, 0.0561], ["N", 0.0866, 0.7731, 0.4939], ["Tm", 0.7945, 0.7299, 0.8114], ["N", 0.2257, 0.7408, 0.0246], ["N", 0.5398, 0.9036, 0.3826], ["O", 0.0249, 0.3109, 0.5775], ["O", 0.1133, 0.5228, 0.0191], ["Al", 0.4821, 0.2516, 0.4835], ["Tm", 0.0507, 0.6796, 0.6622], ["O", 0.5172, 0.6547, 0.4365], ["O", 0.6759, 0.466, 0.8055], ["O", 0.3466, 0.4772, 0.0379], ["Tm", 0.5864, 0.2664, 0.7863], ["O", 0.3714, 0.005, 0.1657], ["O", 0.199, 0.2941, 0.0249], ["Tm", 0.9748, 0.9442, 0.764], ["Tm", 0.9467, 0.1276, 0.2465], ["O", 0.3006, 0.5114, 0.2897], ["O", 0.5978, 0.146, 0.4636], ["O", 0.0313, 0.5107, 0.298], ["O", 0.4431, 0.5597, 0.6435], ["N", 0.3026, 0.771, 0.6477]]}, "structure_after_r2scan": {"lattice_angstrom": [[11.27, -0.129, 0.058], [-0.129, 11.275, 0.001], [0.058, 0.001, 11.477]], "sites_fractional": [["O", 0.6039, 0.402, 0.149], ["Tm", 0.8312, 0.1788, 0.9074], ["Tm", 0.6731, 0.3007, 0.3107], ["O", 0.842, 0.2231, 0.3742], ["Al", 0.5874, 0.7516, 0.0877], ["Al", 0.2987, 0.6067, 0.6714], ["Al", 0.3388, 0.319, 0.9596], ["Tm", 0.9498, 0.3798, 0.402], ["Tm", 0.0626, 0.3827, 0.8918], ["Tm", 0.7219, 0.8523, 0.3262], ["O", 0.7545, 0.9757, 0.4986], ["O", 0.879, 0.3646, 0.9142], ["O", 0.8932, 0.9407, 0.2946], ["Tm", 0.872, 0.6373, 0.2462], ["O", 0.177, 0.9829, 0.772], ["O", 0.5827, 0.8896, 0.0102], ["O", 0.0583, 0.7778, 0.8311], ["Tm", 0.6966, 0.5472, 0.4512], ["O", 0.3645, 0.1884, 0.3919], ["O", 0.2206, 0.0312, 0.0001], ["O", 0.6681, 0.2882, 0.9633], ["N", 0.0289, 0.1682, 0.8243], ["O", 0.2013, 0.3808, 0.7526], ["Tm", 0.2551, 0.8195, 0.8439], ["Tm", 0.0292, 0.7113, 0.0048], ["N", 0.5412, 0.3891, 0.4288], ["O", 0.4453, 0.2383, 0.6388], ["O", 0.5727, 0.6069, 0.0059], ["N", 0.6128, 0.7278, 0.7531], ["N", 0.6141, 0.1526, 0.1984], ["N", 0.1242, 0.0089, 0.262], ["O", 0.3054, 0.7667, 0.3765], ["Tm", 0.5153, 0.5691, 0.8205], ["Tm", 0.4408, 0.0336, 0.9927], ["Tm", 0.2253, 0.1322, 0.1505], ["Tm", 0.3506, 0.0298, 0.6777], ["O", 0.0658, 0.7391, 0.2268], ["N", 0.2017, 0.5364, 0.554], ["O", 0.9727, 0.8762, 0.0723], ["Tm", 0.1604, 0.4192, 0.1842], ["O", 0.2195, 0.1899, 0.6223], ["Tm", 0.7924, 0.9282, 0.0524], ["Tm", 0.1495, 0.6386, 0.377], ["O", 0.7891, 0.4692, 0.3033], ["N", 0.4567, 0.7275, 0.1873], ["O", 0.4044, 0.9321, 0.8441], ["O", 0.4249, 0.3708, 0.8331], ["Tm", 0.7305, 0.4742, 0.99], ["Al", 0.0639, 0.1779, 0.6624], ["O", 0.9026, 0.7949, 0.6624], ["Tm", 0.5022, 0.7651, 0.6022], ["Tm", 0.8363, 0.4111, 0.7153], ["Al", 0.1719, 0.103, 0.8753], ["N", 0.0927, 0.2621, 0.2816], ["O", 0.2767, 0.9826, 0.5086], ["Tm", 0.4823, 0.0627, 0.3003], ["Tm", 0.9268, 0.8729, 0.4922], ["O", 0.8544, 0.6267, 0.9634], ["Al", 0.578, 0.256, 0.086], ["N", 0.8068, 0.9237, 0.861], ["N", 0.0023, 0.5114, 0.7353], ["Tm", 0.3949, 0.5046, 0.4567], ["Tm", 0.6042, 0.9243, 0.8133], ["O", 0.3036, 0.6091, 0.8284], ["N", 0.5266, 0.9573, 0.6411], ["N", 0.9846, 0.0562, 0.5828], ["Tm", 0.4624, 0.531, 0.1617], ["Al", 0.0226, 0.8901, 0.2173], ["O", 0.579, 0.1035, 0.8761], ["O", 0.7645, 0.2261, 0.7175], ["Al", 0.2538, 0.5872, 0.9752], ["O", 0.8677, 0.1109, 0.0755], ["O", 0.3095, 0.1809, 0.8418], ["Tm", 0.2788, 0.8265, 0.1765], ["Al", 0.3179, 0.2847, 0.7232], ["Tm", 0.1837, 0.1237, 0.4326], ["Al", 0.4628, 0.7642, 0.3404], ["Al", 0.1081, 0.4341, 0.6411], ["Al", 0.5996, 0.9929, 0.5097], ["N", 0.7331, 0.7609, 0.161], ["O", 0.8089, 0.4296, 0.5358], ["N", 0.8099, 0.7069, 0.4071], ["Tm", 0.8167, 0.1473, 0.5482], ["Al", 0.2389, 0.8337, 0.5106], ["O", 0.4234, 0.23, 0.0534], ["N", 0.0888, 0.7752, 0.4938], ["Tm", 0.7983, 0.7299, 0.8095], ["N", 0.2333, 0.7385, 0.0192], ["N", 0.54, 0.8973, 0.392], ["O", 0.0188, 0.3117, 0.5815], ["O", 0.1096, 0.5234, 0.0148], ["Al", 0.4798, 0.2483, 0.4865], ["Tm", 0.0562, 0.686, 0.6641], ["O", 0.5202, 0.6498, 0.4307], ["O", 0.6746, 0.4652, 0.8057], ["O", 0.3404, 0.4707, 0.0337], ["Tm", 0.5846, 0.265, 0.7904], ["O", 0.3693, 0.9986, 0.1699], ["O", 0.1903, 0.2902, 0.0221], ["Tm", 0.9801, 0.9501, 0.7644], ["Tm", 0.945, 0.1274, 0.2439], ["O", 0.3006, 0.5117, 0.2863], ["O", 0.5961, 0.1459, 0.461], ["O", 0.0315, 0.5133, 0.2923], ["O", 0.4426, 0.5612, 0.6386], ["N", 0.2992, 0.7697, 0.6479]]}, "run_times": ["r²SCAN and HSE06 on the channel's crystal in our DFT code (8 atoms): 227 s on 16 vCPUs (AMD EPYC).", "melt, quench and vibrations of the glass with PET-MAD, 6 runs (106 atoms): 1,789 to 2,173 s each on 4 vCPUs (AMD EPYC).", "r²SCAN relaxation of the glass in our DFT code, 6 runs (106 atoms): 152 to 330 s each on 16 vCPUs (AMD EPYC, Intel Xeon).", "levels of the glass in our DFT code, once with HSE06 and twice with dielectric-dependent PBE0, 6 runs (106 atoms): 190 to 588 s each on 16 vCPUs (AMD EPYC, Intel Xeon).", "melt and quench of the insulator on the channel with PET-MAD, 10 runs (231 atoms): 570 to 1,096 s each on 16 vCPUs (AMD EPYC, Intel Xeon).", "r²SCAN relaxation of the stack in our DFT code, 10 runs (231 atoms): 243 to 454 s each on 16 vCPUs (AMD EPYC)."]}